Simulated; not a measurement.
{"formula": "CaGeWO6", "space_group": "P-31c", "property": "Bader charges", "method": {"name": "r²SCAN, with Bader's analysis of the density", "program": "our DFT code", "known_error": "In our tests on over 100 crystals, our DFT code's and VASP's mean charges of an element differed by 0.01 e in the median, and by about 0.3 e at most, in perchlorates, where our DFT code's match a calculation with all the electrons."}, "notes": ["A Bader charge is not an oxidation state: in a salt it's usually smaller, and in an alloy it also counts how the atoms share the space.", "Our own script averages the atoms' charges, and gives any maximum of the density on a bond between two like atoms of a non-metal or metalloid to those atoms.", "The values leave out spin–orbit coupling.", "The remaining notes are on the crystal's structure and ground state.", "In a wide-gap oxide of Ti, V, Nb, Ta, Mo or W, the gap in r²SCAN is typically 0 to 15% below the measured edge of absorption, by our tests."], "structure": {"cell": {"a": 5.062, "c": 10.021}, "sites": [["Ca", "2b", 0, 0, 0], ["Ge", "2c", "1/3", "2/3", 0.25], ["W", "2d", "2/3", "1/3", 0.25], ["O", "12i", 0.004, 0.3786, 0.1448]], "relaxed_in": "r²SCAN", "starting_structure": "a calculated one from the Alexandria database"}, "values": {"mean_charges_e": {"Ca": 1.69, "Ge": 2.55, "W": 3.15, "O": -1.23}, "mean_basin_volumes_Å3": {"Ca": 12.4, "Ge": 6.0, "W": 8.6, "O": 14.0}}, "ground_state": {"method": "r²SCAN", "program": "our DFT code", "energy_above_hull_meV_per_atom": 92, "magnetic_order": "none"}, "run_times": {"this_property": ["Our DFT code, r²SCAN single point with Bader charges (18 atoms, 256 k-points): 23 s on 4 vCPUs (AMD EPYC)."]}}